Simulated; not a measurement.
{"formula": "NbTe2", "space_group": "R-3m", "property": "a calculation that gave no result", "of": {"calculation": "magnetocrystalline anisotropy", "settings": {"functional": "r2SCAN", "self-consistent": false}}, "method": {"name": "magnetocrystalline anisotropy, for the crystal as relaxed in r²SCAN+rVV10", "program": "dft"}, "notes": ["The remaining notes are on the crystal's structure and ground state.", "r²SCAN+rVV10 can give a metal moments that are too large, or that the real one lacks, and can choose the wrong order."], "caution": "The crystal's structure or ground state is in some doubt; see the notes after the results.", "structure": {"cell": {"a": 3.711, "c": 83.002}, "sites": [["Nb", "6c", 0, 0, 0.0413], ["Nb", "6c", 0, 0, 0.4585], ["Te", "6c", 0, 0, 0.1032], ["Te", "6c", 0, 0, 0.147], ["Te", "6c", 0, 0, 0.2701], ["Te", "6c", 0, 0, 0.3138]], "relaxed_in": "r²SCAN+rVV10", "starting_structure": "a calculated one from the Alexandria database"}, "ground_state": {"method": "r²SCAN+rVV10", "program": "dft", "energy_above_hull_meV_per_atom": 0, "magnetic_order": "ferrimagnetic", "kind_of_order_is_decided_in_this_method": false}, "notes_on_the_results": {"notes": ["The anisotropy is not settled, since the spins' response to spin–orbit coupling could not be solved.", "The remaining notes are on the crystal's structure and ground state.", "The crystal's relaxation moved far from the starting structure.", "The crystal's relaxation began in space group Cmce with 12 atoms in the primitive cell, and didn't keep that symmetry, though it ended within 0.03 Å of some that it had lacked.", "The magnetic order is undecided, since the lowest states are too close to rank with confidence. Its opposed Nb moments are equal, as in an antiferromagnet, and it counts as ferrimagnetic only because no symmetry relates their sites."]}, "run_times": {"this_calculation": ["r²SCAN single point with force-theorem magnetic anisotropy, stopped by an error (12 atoms, 144 k-points, spin-polarised): 3.2 min on 16 vCPUs (AMD EPYC)."]}}